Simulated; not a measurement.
{"formula": "Br", "space_group": "Cmce", "property": "lattice thermal conductivity", "of": {"temperature_K": 300}, "method": {"name": "harmonic phonons by finite displacements in r²SCAN+rVV10", "program": "Our DFT code for the forces and phonopy 4.13 for the interpolation, with our own scripts for the force constants and sums", "known_error": "In our tests of r²SCAN, 11 of 136 crystals with a measured structure had an imaginary mode, and in 7 crystals whose lowest mode was at 20i to 73i cm⁻¹, VASP's lay within 9 cm⁻¹ of it."}, "notes": ["The low modes, which move whole molecules or free atoms against one another, weren't tested against measurement."], "caution": "The crystal's structure or ground state is in some doubt; see the notes after the results.", "values": {"conductivity_W_per_m_K": null}, "structure": {"cell": {"a": 6.752, "b": 4.168, "c": 8.669}, "sites": [["Br", "8f", 0, 0.1454, 0.1167]], "relaxed_in": "r²SCAN+rVV10", "starting_structure": "a measured one from the Crystallography Open Database"}, "ground_state": {"method": "r²SCAN+rVV10", "program": "our DFT code", "energy_above_hull_meV_per_atom": 0, "magnetic_order": "none"}, "notes_on_the_results": {"notes": ["No conductivity was calculated, since the Boltzmann equation needs every phonon to be real.", "There are imaginary modes at 1 of the 12 wavevectors that were calculated. The lowest calculated mode is 27i cm⁻¹ at Γ. It moves the atoms mostly along b. So the crystal would distort at 0 K, unless zero-point motion prevents it. Heat can make such a structure stable, which harmonic phonons can't show.", "The remaining notes are on the crystal's structure and ground state.", "Its volume ends 5% smaller and its cell's b ends 7% shorter than in the measured structure from which it began. The calculation leaves out thermal and zero-point expansion.", "Learned potentials relaxed some other structures of this formula and put them higher, and DFT didn't calculate them, so one may still be lower.", "In our tests on crystals of molecules, so narrow a gap in r²SCAN+rVV10 was typically 25 to 40% narrower than HSE06's, which may itself be too narrow."]}, "run_times": {"this_property": ["Our DFT code, r²SCAN+rVV10 single point, 17 runs: from 9 s (4 atoms, 192 k-points) to 24 s (8 atoms, 96 k-points) on 4 vCPUs (Intel Xeon), summing to 5.5 min.", "Our DFT code, r²SCAN+rVV10 single point, 16 runs: from 8 s (12 atoms, 64 k-points) to 21 s (24 atoms, 32 k-points) on 16 vCPUs, summing to 3.5 min.", "phonopy, phonon spectrum and thermal properties from given force constants (4 atoms): 1 s on 4 vCPUs (Intel Xeon).", "phonopy, phonon density of states from given force constants (4 atoms): 3 s on 4 vCPUs (AMD EPYC).", "Together these used 78 vCPU-minutes."]}}